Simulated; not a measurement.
{"formula": "LaCu3", "space_group": "Pmmn", "property": "relaxed structure and formation energy", "method": {"name": "r²SCAN", "program": "dft", "known_error": "On alloys and other crystals with few anions or none in our tests, it missed measured formation enthalpies by 0.05 eV per atom and volumes by 1.5% on average. Its competing phases and elements may have used any of our builds. Put on one zero, their energies agreed within 0.13 meV per atom in nine of ten, but about one magnetic run in fifty ended in another state."}, "notes": ["A learned potential took the relaxation's first steps, and DFT finished it. No distortion of lower symmetry was looked for, except any that an order of spins or orbitals brings, so the crystal may be unstable against one.", "The hull is built from a list of measured and predicted phases of these elements, in the same method. Most of those were relaxed by a learned potential and then loosely by DFT, which in a few left the potential's cell as it was.", "In our tests the cohesive energies of 22 transition metals missed by 0.4 eV per atom on average, and a compound carries its elements' errors in proportion.", "The states at the Fermi level are averaged over about 0.1 eV.", "A label such as Cu1 counts that element's sites, in the structure's order.", "The formation energy is relative to double hcp La and fcc Cu."], "values": {"formation_energy_eV_per_atom": -0.124, "energy_above_hull_meV_per_atom": 42, "cohesive_energy_eV_per_atom": 4.03, "band_gap_eV": 0.0, "states_at_fermi_level_per_eV_per_atom": 0.6, "unenhanced_sommerfeld_coefficient_mJ_per_K2_per_mol_of_atoms": 1.41, "density_g_per_cm3": 7.43, "volume_Å3_per_atom": 18.41, "magnetic_order": "none", "dimensions_of_bonding": 3, "is_polar": false, "nearest_neighbours_Å": {"Cu–Cu": 2.48, "La–Cu": 2.99}, "neighbours": {"La": "12 Cu at 2.99 to 3.36 Å", "Cu1": "6 Cu at 2.48 Å and 4 La (2 at 3.25 and 2 at 3.36 Å)", "Cu2": "6 Cu (3 at 2.48, 1 at 2.53 and 2 at 2.55 Å) and 4 La (1 at 2.99, 1 at 3.06 and 2 at 3.19 Å)"}, "lowest_mixture_of_other_formulas": [{"formula": "LaCu2", "space_group": "P6/mmm", "share_of_atoms": 0.5, "formation_energy_eV_per_atom": -0.195, "structure_is_from": "the Materials Project"}, {"formula": "LaCu5", "space_group": "P6/mmm", "share_of_atoms": 0.5, "formation_energy_eV_per_atom": -0.137, "structure_is_from": "the Materials Project"}], "energy_above_that_mixture_meV_per_atom": 42}, "structure": {"origin_choice": 2, "cell": {"a": 4.229, "b": 6.335, "c": 5.499}, "sites": [["La", "2a", 0.25, 0.25, 0.1226], ["Cu", "2b", 0.25, 0.75, 0.3272], ["Cu", "4e", 0.25, 0.0506, 0.6163]], "relaxed_in": "r²SCAN", "before_relaxation": {"source": "a calculated one from the Alexandria database", "space_group": "Pmmn", "origin_choice": 2, "cell": {"a": 4.291, "b": 6.264, "c": 5.569}, "sites": [["La", "2a", 0.25, 0.25, 0.1247], ["Cu", "2b", 0.25, 0.75, 0.3122], ["Cu", "4e", 0.25, 0.0463, 0.6204]]}}, "notes_on_the_results": {"notes": ["Another structure of this formula, one from Alexandria in space group Pnma, lies 19 meV per atom below the crystal. That structure has a formation energy of −0.143 eV per atom and 17.6 Å³ per atom, and is listed with 16 atoms in its primitive cell. On its own mesh of k-points, that structure's gap is zero in r²SCAN.", "No lower state came from starting with parallel or opposed spins."]}, "run_times": {"relaxation_and_ground_state": ["The learned potential PET-MAD, first guess at the structure, which DFT may not use (8 atoms): 8 s on 4 vCPUs (AMD EPYC).", "r²SCAN single point, 9 runs (8 atoms): from 7 s (240 k-points, light settings) to 27 s (240 k-points, spin-polarised, light settings) on 4 vCPUs (Intel Xeon), summing to 2.0 min.", "r²SCAN single point, 4 runs (16 atoms, spin-polarised, light settings): from 15 s (126 k-points) to 29 s (5×5×5 k-mesh) on 16 vCPUs, summing to 77 s.", "r²SCAN relaxation, 2 runs (8 atoms, 6 steps): 11 s (280 k-points) and 16 s (630 k-points) on 16 vCPUs (Intel Xeon).", "r²SCAN single point with band energies (8 atoms, 300 k-points, bands at 270 k-points): 11 s on 16 vCPUs (Intel Xeon).", "Together these used 39 vCPU-minutes."]}}